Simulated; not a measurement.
{"formula": "Ni2IrZn3", "space_group": "P-3m1", "property": "relaxed structure and formation energy", "method": {"name": "r²SCAN", "program": "dft", "known_error": "On alloys and other crystals with few anions or none in our tests, it missed measured formation enthalpies by 0.05 eV per atom and volumes by 1.5% on average. Its competing phases and elements may have used any of our builds. Put on one zero, their energies agreed within 0.13 meV per atom in nine of ten, but about one magnetic run in fifty ended in another state."}, "notes": ["A learned potential took the relaxation's first steps, and DFT finished it. No distortion of lower symmetry was looked for, except any that an order of spins or orbitals brings, so the crystal may be unstable against one.", "The values with spin–orbit coupling rest on a further run, with no atom moved. All the others leave it out.", "The hull is built from a list of measured and predicted phases of these elements, in the same method. Most of those were relaxed by a learned potential and then loosely by DFT, which in a few left the potential's cell as it was.", "In our tests the cohesive energies of 22 transition metals missed by 0.4 eV per atom on average, and a compound carries its elements' errors in proportion.", "The states at the Fermi level are averaged over about 0.1 eV.", "A label such as Ni1 counts that element's sites, in the structure's order.", "The formation energy is relative to ferromagnetic fcc Ni, fcc Ir and hcp Zn.", "Our list of phases has no other structure of this formula, so none was compared."], "values": {"formation_energy_eV_per_atom": -0.246, "energy_above_hull_meV_per_atom": 9, "cohesive_energy_eV_per_atom": 3.72, "band_gap_eV": 0.0, "states_at_fermi_level_per_eV_per_atom": 0.21, "unenhanced_sommerfeld_coefficient_mJ_per_K2_per_mol_of_atoms": 0.49, "density_g_per_cm3": 11.35, "volume_Å3_per_atom": 12.33, "magnetic_order": "none", "formation_energy_with_spin_orbit_eV_per_atom": -0.241, "band_gap_with_spin_orbit_eV": 0.0, "states_at_fermi_level_with_spin_orbit_per_eV_per_atom": 0.22, "dimensions_of_bonding": 3, "is_polar": false, "nearest_neighbours_Å": {"Ni–Zn": 2.44, "Ir–Zn": 2.53}, "neighbours": {"Ni1": "8 Zn (2 at 2.45 and 6 at 2.50 Å) and 6 Ni at 2.90 Å", "Ni2": "8 Zn (6 at 2.52 and 2 at 2.59 Å) and 6 Ir at 2.94 Å", "Ni3": "8 Zn at 2.44 to 2.55 Å, 3 Ir at 2.90 Å and 3 Ni at 2.90 Å", "Ir": "8 Zn (3 at 2.53, 4 at 2.54 and 1 at 2.55 Å) and 6 Ni (3 at 2.90 and 3 at 2.94 Å)", "Zn1": "5 Ni (1 at 2.45, 3 at 2.50 and 1 at 2.59 Å), 3 Ir at 2.53 Å and 6 Zn (3 at 2.90 and 3 at 2.96 Å)", "Zn2": "4 Ni (3 at 2.52 and 1 at 2.55 Å), 4 Ir (3 at 2.54 and 1 at 2.55 Å) and 6 Zn (3 at 2.90 and 3 at 2.96 Å)", "Zn3": "7 Ni (1 at 2.44, 3 at 2.50 and 3 at 2.53 Å), 1 Ir at 2.54 Å and 6 Zn (3 at 2.84 and 3 at 2.90 Å)"}, "lowest_mixture_of_other_formulas": [{"formula": "NiIrZn2", "space_group": "P4/mmm", "share_of_atoms": 0.667, "formation_energy_eV_per_atom": -0.256, "structure_is_from": "Alexandria"}, {"formula": "NiZn", "space_group": "P4/mmm", "share_of_atoms": 0.333, "formation_energy_eV_per_atom": -0.254, "structure_is_from": "the Materials Project"}], "energy_above_that_mixture_meV_per_atom": 9}, "structure": {"cell": {"a": 4.116, "c": 10.083}, "sites": [["Ni", "1a", 0, 0, 0], ["Ni", "1b", 0, 0, 0.5], ["Ni", "2d", "1/3", "2/3", 0.1647], ["Ir", "2d", "1/3", "2/3", 0.671], ["Zn", "2c", 0, 0, 0.2432], ["Zn", "2d", "1/3", "2/3", 0.4177], ["Zn", "2d", "1/3", "2/3", 0.9225]], "relaxed_in": "r²SCAN", "before_relaxation": {"source": "a calculated one from the Alexandria database", "space_group": "P-3m1", "cell": {"a": 4.173, "c": 10.23}, "sites": [["Ni", "1a", 0, 0, 0], ["Ni", "1b", 0, 0, 0.5], ["Ni", "2d", "1/3", "2/3", 0.1657], ["Ir", "2d", "1/3", "2/3", 0.6709], ["Zn", "2c", 0, 0, 0.2437], ["Zn", "2d", "1/3", "2/3", 0.4179], ["Zn", "2d", "1/3", "2/3", 0.9223]]}}, "notes_on_the_results": {"notes": ["No lower state came from starting with parallel spins."]}, "run_times": {"relaxation_and_ground_state": ["The learned potential PET-OMat, first guess at the structure, which DFT may not use (12 atoms): 8 s on 4 vCPUs (Intel Xeon).", "r²SCAN single point, 5 runs (12 atoms): from 10 s (243 k-points, light settings) to 21 s (576 k-points) on 4 vCPUs (AMD EPYC), summing to 81 s.", "r²SCAN relaxation (12 atoms, 243 k-points, 5 steps): 10 s on 16 vCPUs (AMD EPYC).", "r²SCAN single point with band energies (12 atoms, 400 k-points, bands at 192 k-points): 13 s on 16 vCPUs (AMD EPYC).", "r²SCAN single point with density of states (12 atoms, 144 k-points, 1,152-point k-mesh for the density of states): 10 s on 16 vCPUs (AMD EPYC).", "r²SCAN+SOC single point with density of states (12 atoms, 144 k-points, 1,152-point k-mesh for the density of states): 24 s on 16 vCPUs (AMD EPYC).", "Together these used 21 vCPU-minutes."]}}